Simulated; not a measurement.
{"title": "Dissociative adsorption, on bare Pt(111): Pt(MeCp)Me₃ dissociates at a C–H bond of the ring's methyl", "sort": "dissociative adsorption", "process": "Steps of this sort occur in chemical vapour and atomic layer deposition. These molecules and this surface are one of many combinations that were calculated for comparison, and need not be a working process.", "equation": "Pt(MeCp)Me₃ → C₉H₁₅Pt* + H*", "notation": "A star marks what is bound to the surface. MeCp is methylcyclopentadienyl and Me is methyl.", "surface": "bare Pt(111)", "molecules": ["Pt(MeCp)Me₃, trimethyl(methylcyclopentadienyl)platinum"], "series": [{"series": "on several surfaces: Pt(MeCp)Me₃ dissociates at a C–H bond of the ring's methyl", "what_changes": "the surface", "here": "bare Pt(111)"}], "method": {"slab": "The slab was cut from the bulk crystal, with 4 atomic layers. The lowest 2 are held at the bulk's places. The cell has r²SCAN+rVV10's own lattice constants. For this record DFT relaxed all but the 32 held atoms of the slab's 64 (Pt₆₄), in a periodic cell of 11.10 by 11.10 Å at 120° (1.07 nm²) that is 27.5 Å high.", "dft": "Plane-wave PAW DFT in our DFT code, with a cutoff of 570 eV (around which the plane waves fade out), a 3×3 mesh of k-points centred on Γ, Gaussian smearing of 0.2 eV and a dipole correction. Each gas is one molecule in a box, at the same cutoff. Structures were converged on r²SCAN+rVV10's own forces, to 0.03 eV/Å unless a doubt says otherwise, by our optimiser, in which a learned potential only chooses the next point. Each energy is then a single point with a search for lower electronic states, magnetic ones included. The values in rev-vdW-DF2 and RPBE are such single points on r²SCAN+rVV10's structures, and not those methods' own minima or saddles. RPBE has no dispersion term, so can put a state that dispersion binds, as it does a large adsorbed molecule, far too high.", "search": "Paths were searched with the potential PET-MAD (PET-MAD-S 1.6, learned from r²SCAN without spin), with D3(BJ) added. From 2 choices of reacting atoms it relaxed 224 poses with the bonds half made, tried to climb from 32 of them to saddles, and drove the bonds from 20 other starts, and found 52 paths, repeats included. The choices were of these sorts: over one Pt atom; with the molecule's H brought to a Pt atom bonded to nine Pt, and its C to a Pt atom bonded to nine Pt. A second learned potential made 173 further searches for saddles and relaxed 200 poses of the adsorbed gas. The path that is given began as the second potential's proposal. 6 of the lowest paths were then tried in DFT. The record gives one that runs downhill from the gas if there is one, and otherwise the lowest, preferring those without side reactions. Each saddle has a negative curvature in DFT, and was followed down on both sides. A lower path, or another reaction altogether, may exist. Any barrier between the gas and the path's start wasn't searched for in DFT.", "zero_point_terms": "They are harmonic, from the vibrations of 7 atoms at and around the reacting bonds, with all the others held. Each is for r²SCAN+rVV10's own states, and needn't suit a method whose value is between others. None is given for a value whose free molecule isn't wholly among those atoms.", "warnings": "The optimiser's points go through the program's interface for dynamics, which can warn of a trajectory's energy whenever the search jumps to an unrelated structure. A real change of electronic state at a given structure shows against its single point, and is then listed as a doubt."}, "known_errors": ["This sort of step missed our check against measurements. Against 10 barriers from the gas to the dissociation of H₂, CH₄ and NH₃ on elemental metals, derived from experiments, r²SCAN+rVV10 was off by 0.34 eV on average (55% of their mean size), and too low in 9. Of 24 differences over 0.3 eV between those cases, r²SCAN+rVV10 had the right sign in 24, and was off by 0.26 eV (35%) on average. Most of the references are for a rigid face, where ours relaxes. That of H₂ on Ru is on the way in from the gas, where ours is a later saddle. No precursor was checked.", "In 97 random steps of this kind, searched with one potential, a second search with twice the tries found a path more than 0.1 eV lower, or one with no barrier, in 16, where barriers averaged 0.9 eV. Three slower ones hadn't ended, and neither search can find a mechanism that wasn't among its routes.", "On our structures, mostly of non-metals, VASP's single points repeated 133 of r²SCAN+rVV10's barriers to 0.008 eV on average (1% of their mean size), and 159 reaction energies to 0.012 eV (1%). A finer k-mesh moved such values by under 0.01 eV on average (under 1%), and by 0.17 eV at most.", "Energies are electronic ones, extrapolated to no smearing, with no zero-point, thermal or entropy terms and no spin–orbit coupling. They hold for this slab and coverage, and the slab's size wasn't varied for this case."], "doubts": ["Some of these results are doubtful; see the notes after them."], "reacting_bonds": {"site_and_mechanism": "with the molecule's H brought to a Pt atom bonded to nine Pt, and its C to a Pt atom bonded to nine Pt", "bonds_to_break": ["H73–C68"], "pairs_that_the_search_drew_together": ["H73–Pt60", "C68–Pt57"]}, "outcome": "One saddle was found on the path.", "values": [{"quantity": "barrier"}, {"quantity": "saddle's energy from the gas"}, {"quantity": "reverse barrier"}, {"quantity": "largest rise"}, {"quantity": "adsorption energy", "definition": "The energy of the adsorbed complex less that of the reactants apart. It's negative where the gas binds, before it reacts. Places near the reacting sites were searched, and DFT also began from the lowest pose of a separate search over the whole face.", "eV": {"r²SCAN+rVV10": -1.66, "rev-vdW-DF2": -1.26, "RPBE": 0.47}, "agreement": "The slab's 2 methods with dispersion agree on the sign, and span 0.40 eV, or 24% of r²SCAN+rVV10's value. RPBE, without dispersion, has the opposite sign to r²SCAN+rVV10."}, {"quantity": "reaction energy", "definition": "The energy of the path's end less that of the reactants apart. It's negative where the step releases energy. The product is the minimum in which this path ends, and may not be the lowest.", "eV": {"r²SCAN+rVV10": -1.83, "rev-vdW-DF2": -1.35, "RPBE": 0.55}, "agreement": "The slab's 2 methods with dispersion agree on the sign, and span 0.48 eV, or 26% of r²SCAN+rVV10's value. RPBE, without dispersion, has the opposite sign to r²SCAN+rVV10."}, {"quantity": "reaction energy to the lowest product found", "definition": "The same equation's energy, to the lowest product of a separate search over sites and conformers, which a learned potential proposed and DFT relaxed. No path to that product was calculated. This case's series take this value. Its route or site, before it relaxed: with the molecule's H brought to a Pt atom bonded to nine Pt, and its C to a Pt atom bonded to nine Pt. In it C68 is bonded to H74, H75, C67 and Pt57; H73 is bonded to Pt55, Pt56 and Pt60.", "eV": {"r²SCAN+rVV10": -1.91, "rev-vdW-DF2": -1.41, "RPBE": 0.5}, "agreement": "The slab's 2 methods with dispersion agree on the sign, and span 0.50 eV, or 26% of r²SCAN+rVV10's value. RPBE, without dispersion, has the opposite sign to r²SCAN+rVV10."}], "states": {"about": "All of these are r²SCAN+rVV10's, unless a key names another method. An atom's number is its place in the cell, and a bonded neighbour is any atom within about 1.3 times the sum of the covalent radii, which at a saddle can be a mere contact. Energies count from the surface before the step, with any arriving gas far away. An imaginary wavenumber is from DFT's curvature along a direction that the optimiser's model gave, so its size is a lower limit. Stiff vibrations are the harmonic ones above 1300 cm⁻¹, of the atoms around the reacting bonds alone. Where a molecule has no bound empty level, its LUMO is a state of its box. A d band's centre is taken from 10 eV below the Fermi level to 5 eV above. The dipole is the whole cell's, and is positive where its positive end is on top.", "in_order": [{"state": "the surface before the step", "is": "a minimum", "bonded_neighbours_Å": {"Pt57": "9 Pt at 2.78 to 2.79", "Pt60": "9 Pt at 2.77 to 2.79"}, "bader_charges_e": {"Pt57": -0.05, "Pt60": -0.05}, "work_function_eV": 5.82, "d_band_centres_from_the_fermi_level_eV": {"Pt57": -2.42, "Pt60": -2.43}, "dipole_e_Å": 0.0}, {"state": "the arriving gas", "is": "a molecule of PtC₉H₁₆", "lengths_Å": {"H73–C68": 1.09}, "stiff_vibrations_per_cm": [1330, 1405, 1480, 1483, 3030, 3089, 3114], "bonded_neighbours_Å": {"C68": "H73 1.09, H74 1.09, H75 1.09, C67 1.49", "H73": "C68 1.09"}, "bader_charges_e": {"C68": 0.06, "H73": 0.01}, "homo_lumo_gap_eV": {"r²SCAN+rVV10": 4.37}}, {"state": "the adsorbed complex", "is": "a minimum off the path, the lowest that was found with the gas whole, which may lie at another site", "energy_eV": -1.66, "lengths_Å": {"H73–C68": 1.09, "C71–Pt61": 2.11, "C66–Pt49": 2.14}, "stiff_vibrations_per_cm": [1306, 1385, 1450, 1466, 2902, 3047, 3102], "bonded_neighbours_Å": {"Pt49": "C66 2.14, 9 Pt at 2.72 to 2.97", "Pt61": "C71 2.11, 9 Pt at 2.78 to 2.86", "C66": "H72 1.09, C67 1.48, C71 1.51, Pt49 2.14", "C68": "H73 1.09, H74 1.09, H75 1.10, C67 1.49", "C71": "H78 1.10, C66 1.51, C70 1.51, Pt61 2.11", "H73": "C68 1.09"}, "bader_charges_e": {"Pt49": 0.04, "Pt61": 0.04, "C66": -0.07, "C68": 0.04, "C71": -0.12, "H73": 0.0, "sum over the atoms from the gas": 0.3}, "work_function_eV": 3.75, "dipole_e_Å": 1.21, "other_bonds_since_the_reactants": "Pt49–C66, Pt61–C71 and Pt64–C70 formed"}, {"state": "the path's start", "is": "a minimum", "energy_eV": -1.47, "lengths_Å": {"H73–C68": 1.11, "H73–Pt60": 3.67, "C68–Pt57": 3.28}, "stiff_vibrations_per_cm": [1301, 1381, 1432, 1457, 2799, 3052, 3111], "bonded_neighbours_Å": {"Pt57": "9 Pt at 2.74 to 2.81", "Pt60": "9 Pt at 2.73 to 2.80", "C68": "H75 1.09, H74 1.09, H73 1.11, C67 1.49", "H73": "C68 1.11"}, "bader_charges_e": {"Pt57": -0.07, "Pt60": -0.07, "C68": 0.04, "H73": 0.04, "sum over the atoms from the gas": 0.27}, "work_function_eV": 4.29, "dipole_e_Å": 0.9, "other_bonds_since_the_reactants": "Pt58–C69 and Pt63–C70 formed"}, {"state": "the saddle", "is": "a saddle", "energy_eV": -0.76, "lengths_Å": {"H73–C68": 1.43, "H73–Pt60": 2.64, "C68–Pt57": 2.3}, "imaginary_wavenumber_per_cm": 882, "stiff_vibrations_per_cm": [1313, 1442, 1807, 3039, 3129], "bonded_neighbours_Å": {"Pt57": "H73 1.66, C68 2.30, 9 Pt at 2.78 to 2.87", "Pt60": "9 Pt at 2.71 to 2.82", "C68": "H74 1.09, H75 1.09, C67 1.46, Pt57 2.30", "H73": "Pt57 1.66"}, "bader_charges_e": {"Pt57": 0.02, "Pt60": -0.08, "C68": -0.09, "H73": 0.09, "sum over the atoms from the gas": 0.37}, "work_function_eV": 4.13, "dipole_e_Å": 1.0, "other_bonds_since_the_reactants": "Pt58–C69 formed"}, {"state": "the path's end", "is": "a minimum", "energy_eV": -1.83, "lengths_Å": {"H73–C68": 3.58, "H73–Pt60": 1.86, "C68–Pt57": 2.08}, "stiff_vibrations_per_cm": [1461, 3057, 3131], "bonded_neighbours_Å": {"Pt57": "C68 2.08, 9 Pt at 2.76 to 2.86", "Pt60": "H73 1.86, 9 Pt at 2.74 to 2.84", "C68": "H75 1.09, H74 1.09, C67 1.45, Pt57 2.08", "H73": "Pt64 1.83, Pt60 1.86, Pt61 1.86"}, "bader_charges_e": {"Pt57": 0.06, "Pt60": -0.04, "C68": -0.02, "H73": -0.05, "sum over the atoms from the gas": 0.23}, "work_function_eV": 4.0, "dipole_e_Å": 1.07, "other_bonds_since_the_reactants": "Pt58–C69, Pt61–H73, Pt62–C66 and Pt64–H73 formed"}]}, "structures": {"about": "Positions in Å of the reacting groups and the atoms that hold them, with the vacuum along +z. The slab is periodic in its plane, so two bonded atoms may be printed a cell apart. The minima and saddles are r²SCAN+rVV10's.", "the path's start": "Pt57 5.55 6.38 12.77; Pt58 4.16 8.82 12.95; Pt60 6.92 4.01 12.79; Pt61 8.33 6.40 12.79; Pt62 6.97 8.79 12.75; Pt63 5.53 11.22 12.90; Pt64 4.15 13.64 12.79; Pt65 5.17 10.02 17.46; C66 6.62 9.25 15.86; C67 5.41 8.54 15.71; C68 5.21 7.09 15.96; C69 4.44 9.43 15.04; C70 5.09 10.78 14.97; C71 6.40 10.64 15.58; H72 7.56 8.82 16.19; H73 5.47 6.50 15.05; H74 4.17 6.85 16.19; H75 5.85 6.73 16.77; H76 3.38 9.37 15.30; H77 4.49 11.67 15.17; H78 7.15 11.41 15.64; C79 4.23 11.62 18.36; H80 4.22 11.55 19.45; H81 3.20 11.61 17.99; H82 4.74 12.53 18.05; C83 6.58 10.36 18.90; H84 6.13 10.21 19.88; H85 6.96 11.38 18.81; H86 7.37 9.64 18.72; C87 4.00 8.85 18.69; H88 4.48 7.87 18.78; H89 3.86 9.28 19.67; H90 3.02 8.72 18.21", "the saddle": "Pt57 5.52 6.42 12.89; Pt58 4.11 8.86 12.88; Pt60 6.94 3.98 12.78; Pt61 8.35 6.42 12.81; Pt62 6.98 8.87 12.76; Pt63 5.55 11.26 12.78; Pt64 4.15 13.63 12.80; Pt65 5.00 9.00 17.48; C66 6.51 8.93 15.67; C67 5.47 8.02 15.37; C68 5.59 6.58 15.18; C69 4.25 8.81 15.12; C70 4.58 10.18 15.50; C71 5.96 10.26 15.76; H72 7.55 8.67 15.81; H73 6.54 6.19 14.18; H74 4.68 6.01 15.30; H75 6.37 6.15 15.82; H76 3.25 8.39 15.26; H77 3.88 11.00 15.51; H78 6.52 11.16 15.96; C79 3.53 9.84 18.64; H80 3.49 9.40 19.63; H81 2.58 9.66 18.12; H82 3.71 10.91 18.72; C83 6.29 9.52 18.99; H84 5.84 9.35 19.96; H85 6.53 10.58 18.86; H86 7.19 8.91 18.88; C87 4.71 7.26 18.53; H88 5.57 6.61 18.38; H89 4.57 7.44 19.60; H90 3.81 6.79 18.13", "the path's end": "Pt57 5.53 6.39 12.91; Pt58 4.11 8.83 12.85; Pt60 6.92 3.98 12.85; Pt61 8.36 6.43 12.84; Pt62 7.00 8.84 12.85; Pt63 5.56 11.26 12.76; Pt64 4.19 13.62 12.86; Pt65 5.54 9.07 17.32; C66 6.72 8.88 15.13; C67 5.53 8.03 15.13; C68 5.52 6.59 14.99; C69 4.37 8.91 15.13; C70 4.85 10.25 15.45; C71 6.26 10.23 15.45; H72 7.71 8.52 15.37; H73 8.34 4.79 13.73; H74 4.60 6.12 15.35; H75 6.41 6.10 15.36; H76 3.37 8.56 15.36; H77 4.22 11.12 15.57; H78 6.90 11.09 15.57; C79 4.14 9.85 18.60; H80 4.24 9.42 19.60; H81 3.17 9.60 18.18; H82 4.27 10.93 18.64; C83 6.95 9.79 18.61; H84 6.69 9.56 19.65; H85 7.01 10.87 18.48; H86 7.89 9.32 18.35; C87 5.51 7.36 18.46; H88 6.35 6.74 18.14; H89 5.60 7.56 19.52; H90 4.58 6.84 18.26"}, "notes_on_the_results": {"doubts": ["The program warned of the electronic state or energy of the lowest product (unconfirmed nonmagnetic state).", "The program warned of the electronic state or energy of the surface before the step (unconfirmed nonmagnetic state).", "The program warned of the electronic state or energy of the path's start (unconfirmed nonmagnetic state).", "The program warned of the electronic state or energy of the saddle (unconfirmed nonmagnetic state).", "The program warned of the electronic state or energy of the path's end (unconfirmed nonmagnetic state).", "The program warned of the electronic state or energy of the adsorbed complex (unconfirmed nonmagnetic state)."]}, "run_times": ["search for the step's paths with the learned potential PET-MAD and D3(BJ) (90 atoms): 2,263 s on 16 vCPUs (AMD EPYC).", "first guesses at the step's saddles with the learned potential PET-MAD and D3(BJ) (90 atoms): 442 s on 16 vCPUs (AMD EPYC).", "searches for saddles and their ends with a learned potential, and not DFT, 3 runs (90 atoms): 27 to 129 s each on one shared H100.", "turning groups about their bonds, with no energies: 2 s on 4 vCPUs (Intel Xeon).", "relaxations with a learned potential, and not DFT, 2 runs (90 atoms): 42 to 46 s each on one shared H100.", "checks of the proposed structures with the learned potential PET-MAD and D3(BJ), 2 runs (90 atoms): 17 to 111 s each on 8 vCPUs (Intel Xeon).", "r²SCAN+rVV10 relaxation in our DFT code, with the learned potential PET-MAD choosing the steps, 9 runs (64 to 90 atoms): 159 to 733 s each on 16 vCPUs (AMD EPYC, AMD EPYC 9755, Intel Xeon).", "r²SCAN+rVV10 single point in our DFT code, with a search for lower electronic states, 15 runs (64 to 90 atoms): 1,906 to 5,553 s each on 16 vCPUs (AMD EPYC, AMD EPYC 9755, Intel Xeon, Intel Xeon 6975P-C).", "r²SCAN+rVV10 relaxation of a molecule in our DFT code, with the learned potential PET-MAD choosing the steps (26 atoms): 58 s on 8 vCPUs (AMD EPYC).", "r²SCAN+rVV10 single point of a molecule in our DFT code, with a search for lower electronic states (26 atoms): 50 s on 8 vCPUs (AMD EPYC).", "r²SCAN+rVV10 search for saddles and their ends in our DFT code, with the learned potential PET-MAD choosing the steps, 2 runs (90 atoms): 3,557 to 3,748 s each on 16 vCPUs (AMD EPYC, AMD EPYC 9755).", "search for the lowest product with the learned potential PET-MAD and D3(BJ) (90 atoms): 372 s on 16 vCPUs (AMD EPYC).", "rev-vdW-DF2 single point in our DFT code, with a search for lower electronic states, 2 runs (64 to 90 atoms): 528 to 604 s each on 16 vCPUs (AMD EPYC, Intel Xeon).", "RPBE single point in our DFT code, with a search for lower electronic states, 2 runs (64 to 90 atoms): 536 to 577 s each on 16 vCPUs (AMD EPYC).", "rev-vdW-DF2 single point of a molecule in our DFT code, with a search for lower electronic states (26 atoms): 46 s on 8 vCPUs (AMD EPYC).", "RPBE single point of a molecule in our DFT code, with a search for lower electronic states (26 atoms): 22 s on 8 vCPUs (AMD EPYC).", "rev-vdW-DF2 single points on 4 structures in our DFT code, with a search for lower electronic states, 2 runs (90 atoms): 4,125 to 7,839 s each on 16 vCPUs (AMD EPYC 9755).", "RPBE single points on 4 structures in our DFT code, with a search for lower electronic states, 2 runs (90 atoms): 3,752 to 4,012 s each on 16 vCPUs (AMD EPYC 9755).", "r²SCAN+rVV10 force constants by finite differences in our DFT code, 10 runs (64 to 90 atoms): 254 to 4,109 s each on 16 vCPUs (AMD EPYC, AMD EPYC 9755, Intel Xeon).", "r²SCAN+rVV10 force constants by finite differences in our DFT code (26 atoms): 561 s on 8 vCPUs (Intel Xeon).", "search for paths from the adsorbed complex with the learned potential PET-MAD and D3(BJ) (90 atoms): 2,645 s on 8 vCPUs (AMD EPYC 9755).", "r²SCAN+rVV10 search for a saddle in our DFT code, with the learned potential PET-MAD choosing the steps, 2 runs (90 atoms): 963 to 1,721 s each on 16 vCPUs (AMD EPYC 9755)."]}